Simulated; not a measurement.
{"conductor": "MoP (WC type)", "space_group": "P-6m2 (187)", "shape": "a free-standing (10-10) film whose faces are the two unlike sides of one cut, with the upper ending in P", "atoms_in_the_bare_cut's_repeat": "Mo4P4", "cover_on_the_upper_face": "H", "nominal_thickness_nm_at_r²SCAN's_lattice": 1.12, "series": ["The (10-10) films of MoP (WC type) whose faces are the two unlike sides of one cut, with the upper ending in P, with H on the upper face", "Covers on the 1.12 nm (10-10) film of MoP (WC type) whose faces are the two unlike sides of one cut, with the upper ending in P"], "about": "The ballistic conductance counts the channels that are open along the current, with the atoms at rest. It's the most that this perfect periodic structure could pass, with ideal contacts, and isn't a resistivity: a real line conducts far less once it's longer than a mean free path, and roughness can scatter its surface's states most.", "method": "Plane-wave PAW DFT in VASP, in r²SCAN, PBEsol, RPBE and PBEsol+SOC, at 450 eV, with the datasets H, P and Mo_pv, about 13 Å of vacuum and no dipole correction. The structure is r²SCAN's, and in PBEsol and RPBE it's scaled evenly to that method's own bulk volume, without being relaxed again. PBEsol+SOC adds spin–orbit coupling to PBEsol's converged potential, without further self-consistency. The self-consistent run, which gives the work function, has a Gaussian smearing of 0.06 eV, and k-points that span 60 Å or more. In its fixed potential we took the bands and their slopes at 1474 k-points in r²SCAN, on a mesh that is 3 times as fine near the Fermi level. Our own script then continued each level linearly across its cell of that mesh, found the chemical potential at 300 K, and averaged the number of open channels over the electrons' energies. The bulk's values are calculated likewise, along the same direction. The nominal thickness is that of a layer that holds the conductor's atoms at the bulk's mean volume for an atom. The adsorption energy is over the bare film and half of a molecule of H2, at 0 K and with no zero-point energy, so a negative one binds. 1 fΩ m² is 10⁻¹⁵ Ω m², and one quantum is 77.5 µS.", "structure_found_by": "It's a flat cut through the crystal. It keeps r²SCAN's bulk lattice along its plane, in the shortest repeat. PBEsol relaxed all its atoms, both as cut and from a shaken start with no symmetry. The shaken one ended no lower, to within 5 meV, so r²SCAN then relaxed the other. Longer repeats and other packings weren't searched, so it needn't be the lowest form, and a real film might reconstruct or break up. One H atom in each repeat was then set on the upper face at 6 places in turn, and the whole film was shaken and relaxed in PBEsol. Those ended up to 0.62 eV apart, and r²SCAN relaxed the lowest, in any symmetry that it nearly had and that cost it no energy. Other coverages, other orders and starts beneath the face weren't tried. The cover has one atom in each repeat of the bare film, or 9.7 per nm². It's perfectly ordered, so it changes the bands but scatters nothing. Its atoms lie 3.2 Å apart, in rows that are 3.2 Å apart and run at 0° to [0001] and 90° to [1-210]. r²SCAN's relaxation has 0.1 eV of smearing, and k-points that span 40 Å or more. With those it also tried a start with parallel moments and one with mixed signs. No moment of 0.1 μB stayed that lowers the cell by 3 meV, so the final runs start with no spin.", "tests": "Our sums gave free electrons' exact conductance within 1% in one, two and three dimensions, but they can miscount at a node or a small gap, usually upwards, unless the mesh there is very fine. Several metals' bulk conductances are within about 1% of those that a second code, our DFT code, gave by another method, and CoSi's and CuAl2's within 3%. A finer mesh moved most tested bulks' by at most about 1%. In seven films, of Cu, Ru, Mo, NiAl, MoP, CoSi and NbAs, a cutoff of 600 eV, 5 Å more vacuum, denser k-points or a finer mesh for the bands moved r²SCAN's conductance by at most 1.1%, its excess energy by 0.4% and its work function by 0.03 eV (0.7%). ", "lab_check": "The conductance hasn't been checked against measurements. The work functions missed our check, on 24 clean faces of ten elements, in films of 1.5 nm or more, against Derry, Kern and Worth's recommended values (as arXiv:1902.07811 quotes them). On average r²SCAN's were 0.28 eV (5.9%) off, PBEsol's 0.20 eV (4.2%) and RPBE's 0.41 eV (8.7%), mostly too low, where our mark was 5%. Their changes between faces were 38 to 43% off, against a mark of 35%, though about 89% had the right sign.", "results": {"r²SCAN": {"ballistic_conductance_along": {"[0001]": {"in_quanta_of_2e2_over_h_per_nm_of_width": 6.87, "per_area_of_the_cross_section_per_fOhm_m2": 0.475, "the_bulk's_per_fOhm_m2": 0.734, "over_the_bulk's": 0.646, "over_the_bare_film's": 0.849, "quanta_with_the_chemical_potential_shifted_by_eV": {"-0.2": 9.29, "-0.1": 6.96, "+0.1": 6.82, "+0.2": 7.54}, "conductivity_over_the_bulk's_if_all_states_had_one_lifetime": 0.383}, "[1-210]": {"in_quanta_of_2e2_over_h_per_nm_of_width": 7.38, "per_area_of_the_cross_section_per_fOhm_m2": 0.51, "the_bulk's_per_fOhm_m2": 0.6, "over_the_bulk's": 0.851, "over_the_bare_film's": 0.938, "quanta_with_the_chemical_potential_shifted_by_eV": {"-0.2": 7.72, "-0.1": 7.62, "+0.1": 7.05, "+0.2": 7.38}, "conductivity_over_the_bulk's_if_all_states_had_one_lifetime": 0.583}}, "density_of_states_at_the_chemical_potential_per_eV_and_atom_of_the_conductor": 0.529, "the_bulk's_density_of_states": 0.369, "mean_of_the_two_faces'_work_functions_eV": 4.15, "adsorption_energy_eV_per_atom": -0.34}, "PBEsol": {"lengths_scaled_by": 0.993, "ballistic_conductance_along": {"[0001]": {"in_quanta_of_2e2_over_h_per_nm_of_width": 7.29, "per_area_of_the_cross_section_per_fOhm_m2": 0.507, "the_bulk's_per_fOhm_m2": 0.758, "over_the_bulk's": 0.669, "over_the_bare_film's": 0.842, "quanta_with_the_chemical_potential_shifted_by_eV": {"-0.2": 9.48, "-0.1": 7.67, "+0.1": 7.07, "+0.2": 7.87}, "conductivity_over_the_bulk's_if_all_states_had_one_lifetime": 0.405}, "[1-210]": {"in_quanta_of_2e2_over_h_per_nm_of_width": 7.54, "per_area_of_the_cross_section_per_fOhm_m2": 0.525, "the_bulk's_per_fOhm_m2": 0.628, "over_the_bulk's": 0.836, "over_the_bare_film's": 0.92, "quanta_with_the_chemical_potential_shifted_by_eV": {"-0.2": 8.01, "-0.1": 7.99, "+0.1": 7.37, "+0.2": 7.88}, "conductivity_over_the_bulk's_if_all_states_had_one_lifetime": 0.578}}, "density_of_states_at_the_chemical_potential_per_eV_and_atom_of_the_conductor": 0.538, "the_bulk's_density_of_states": 0.384, "mean_of_the_two_faces'_work_functions_eV": 4.26, "adsorption_energy_eV_per_atom": -0.39}, "RPBE": {"lengths_scaled_by": 1.0061, "ballistic_conductance_along": {"[0001]": {"in_quanta_of_2e2_over_h_per_nm_of_width": 7.19, "per_area_of_the_cross_section_per_fOhm_m2": 0.494, "the_bulk's_per_fOhm_m2": 0.737, "over_the_bulk's": 0.67, "over_the_bare_film's": 0.85, "quanta_with_the_chemical_potential_shifted_by_eV": {"-0.2": 9.37, "-0.1": 7.37, "+0.1": 7.03, "+0.2": 7.68}, "conductivity_over_the_bulk's_if_all_states_had_one_lifetime": 0.398}, "[1-210]": {"in_quanta_of_2e2_over_h_per_nm_of_width": 7.44, "per_area_of_the_cross_section_per_fOhm_m2": 0.511, "the_bulk's_per_fOhm_m2": 0.604, "over_the_bulk's": 0.846, "over_the_bare_film's": 0.933, "quanta_with_the_chemical_potential_shifted_by_eV": {"-0.2": 7.76, "-0.1": 7.79, "+0.1": 7.23, "+0.2": 7.62}, "conductivity_over_the_bulk's_if_all_states_had_one_lifetime": 0.583}}, "density_of_states_at_the_chemical_potential_per_eV_and_atom_of_the_conductor": 0.586, "the_bulk's_density_of_states": 0.408, "mean_of_the_two_faces'_work_functions_eV": 4.04, "adsorption_energy_eV_per_atom": -0.19}, "PBEsol+SOC": {"lengths_scaled_by": 0.993, "ballistic_conductance_along": {"[0001]": {"in_quanta_of_2e2_over_h_per_nm_of_width": 7.2, "per_area_of_the_cross_section_per_fOhm_m2": 0.501, "the_bulk's_per_fOhm_m2": 0.757, "over_the_bulk's": 0.662, "over_the_bare_film's": 0.841, "quanta_with_the_chemical_potential_shifted_by_eV": {"-0.2": 9.38, "-0.1": 7.77, "+0.1": 7.06, "+0.2": 7.78}, "conductivity_over_the_bulk's_if_all_states_had_one_lifetime": 0.401}, "[1-210]": {"in_quanta_of_2e2_over_h_per_nm_of_width": 7.47, "per_area_of_the_cross_section_per_fOhm_m2": 0.52, "the_bulk's_per_fOhm_m2": 0.627, "over_the_bulk's": 0.829, "over_the_bare_film's": 0.921, "quanta_with_the_chemical_potential_shifted_by_eV": {"-0.2": 7.99, "-0.1": 7.96, "+0.1": 7.34, "+0.2": 7.73}, "conductivity_over_the_bulk's_if_all_states_had_one_lifetime": 0.569}}, "density_of_states_at_the_chemical_potential_per_eV_and_atom_of_the_conductor": 0.526, "the_bulk's_density_of_states": 0.385}}, "agreement_on_the_conductance_per_area": {"[0001]": {"range_across_methods_as_percent_of_their_mean": 7, "it_is": "below the bulk's in every method"}, "[1-210]": {"range_across_methods_as_percent_of_their_mean": 3, "it_is": "below the bulk's in every method"}}, "inside_the_film": {"about": "In r²SCAN. The shares of the conductance along [0001] weigh each state by its projections on the atoms' spheres, which favour d orbitals.", "layers": 8, "spacings_of_the_top_layers_in_the_bulk_and_here_A": [[0.934, 1.096], [1.868, 1.827], [0.934, 0.911]], "the_cover": {"atoms_per_nm2": 9.7, "height_over_the_conductor's_highest_atom_A": 1.41, "bonds_within_1.25_times_its_shortest_A": {"P": [1.41]}, "percent_of_the_conductance": 0.2}, "percent_of_the_conductance_by_layer_from_the_top": [["P", 1.1], ["Mo", 32.6], ["P", 2.2], ["Mo", 18.0], ["P", 1.1], ["Mo", 14.8], ["P", 1.9], ["Mo", 28.0]]}, "structure_in_r²SCAN": {"repeat_A": [[3.1801, 0.0, 0.0], [0.0, 3.2359, 0.0]], "currents'_directions": {"[0001]": [1.0, 0.0, 0.0], "[1-210]": [0.0, -1.0, 0.0]}, "atoms_A": [["Mo", 3.195, -1.438, 7.442], ["P", 1.605, 0.18, 8.082], ["Mo", 3.195, 0.18, 9.978], ["P", 1.605, -1.438, 10.952], ["Mo", 3.195, -1.438, 12.842], ["P", 1.605, 0.18, 13.753], ["Mo", 3.195, 0.18, 15.58], ["P", 1.605, -1.438, 16.676], ["H", 1.605, -1.438, 18.09]]}, "run_times": ["r²SCAN relaxation of a bulk crystal, in VASP, 2 runs (2 atoms): 23 to 80 s each on 16 vCPUs (AMD EPYC).", "r²SCAN bands of a bulk crystal, in VASP (2 atoms): 307 s on 16 vCPUs (AMD EPYC).", "PBEsol relaxation of a bulk crystal, in VASP, 2 runs (2 atoms): 12 to 25 s each on 16 vCPUs (AMD EPYC).", "PBEsol bands of a bulk crystal, in VASP (2 atoms): 85 s on 16 vCPUs (Intel Xeon).", "RPBE relaxation of a bulk crystal, in VASP, 2 runs (2 atoms): 9 to 28 s each on 16 vCPUs (AMD EPYC).", "RPBE bands of a bulk crystal, in VASP (2 atoms): 112 s on 16 vCPUs (AMD EPYC).", "PBEsol bands with spin–orbit coupling of a bulk crystal, in VASP (2 atoms): 344 s on 16 vCPUs (AMD EPYC).", "PBEsol relaxation of a film, in VASP, 9 runs (8 to 9 atoms): 45 to 974 s each on 16 vCPUs (AMD EPYC, Intel Xeon).", "r²SCAN relaxation of a film, in VASP, 2 runs (8 to 9 atoms): 517 to 632 s each on 16 vCPUs (Intel Xeon).", "r²SCAN single point of a film, in VASP, 5 runs (8 to 9 atoms): 207 to 766 s each on 16 vCPUs (AMD EPYC, Intel Xeon).", "r²SCAN bands of a film, in VASP, 2 runs (8 to 9 atoms): 3,428 to 5,091 s each on 16 vCPUs (AMD EPYC).", "r²SCAN single point of a bulk crystal, in VASP (2 atoms): 281 s on 16 vCPUs (Intel Xeon).", "PBEsol bands of a film, in VASP, 2 runs (8 to 9 atoms): 1,902 to 1,971 s each on 16 vCPUs (AMD EPYC, Intel Xeon).", "PBEsol single point of a bulk crystal, in VASP (2 atoms): 63 s on 16 vCPUs (Intel Xeon).", "RPBE bands of a film, in VASP, 2 runs (8 to 9 atoms): 1,785 to 2,318 s each on 16 vCPUs (AMD EPYC, Intel Xeon).", "RPBE single point of a bulk crystal, in VASP (2 atoms): 49 s on 16 vCPUs (Intel Xeon).", "PBEsol bands with spin–orbit coupling of a film, in VASP, 2 runs (8 to 9 atoms): 7,303 to 8,921 s each on 16 vCPUs (AMD EPYC, Intel Xeon).", "PBEsol relaxation of a film, in VASP, which ended unfinished, 3 runs (9 atoms): 893 to 1,258 s each on 16 vCPUs (AMD EPYC, Intel Xeon).", "r²SCAN relaxation of a molecule, in VASP, 2 runs (2 atoms): 26 to 31 s each on 16 vCPUs (AMD EPYC).", "r²SCAN single point of a molecule, in VASP (2 atoms): 12 s on 16 vCPUs (AMD EPYC).", "PBEsol single point of a film, in VASP (8 atoms): 131 s on 16 vCPUs (AMD EPYC).", "PBEsol relaxation of a molecule, in VASP, 2 runs (2 atoms): 6 to 11 s each on 16 vCPUs (AMD EPYC, Intel Xeon).", "PBEsol single point of a molecule, in VASP (2 atoms): 7 s on 16 vCPUs (AMD EPYC).", "RPBE single point of a film, in VASP (8 atoms): 116 s on 16 vCPUs (Intel Xeon).", "RPBE relaxation of a molecule, in VASP, 2 runs (2 atoms): 6 to 25 s each on 16 vCPUs (AMD EPYC).", "RPBE single point of a molecule, in VASP (2 atoms): 8 s on 16 vCPUs (AMD EPYC)."]}